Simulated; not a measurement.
{"formula": "K3Pr2SmSe6", "space_group": "C2/m", "property": "effective masses", "method": {"name": "r²SCAN+rVV10 without spin–orbit coupling or phonons, as the bare bands' conductivity masses, averaged over each edge's carriers at 300 K", "program": "Our DFT code and BoltzTraP2 26.3.1", "known_error": "We have no test with 4f electrons in the core, and in our tests against HSE06 with spin–orbit coupling, r²SCAN's mean masses were 8% off for the electrons of 12 semiconductors and 13% off for the holes of nine, which were mostly too light."}, "notes": ["A carrier's mass is the harmonic mean over directions.", "The distance to the next band is the least at one k-point, among the states within 0.1 eV of the edge.", "Real 4f levels, which are left out, can lie within the gap, and then take the place of a band edge.", "Coordinates of k are in the reciprocal axes of the conventional cell.", "The remaining notes are on the crystal's structure and ground state.", "Pr and Sm are calculated as trivalent, with their 4f electrons held in the core, so those moments and levels are left out. Their PAW files are pslibrary's, regenerated with an added f projector that was set by agreement with VASP.", "Sm's empty 4f level may really lie below the conduction band, and narrow the gap.", "The gap in r²SCAN+rVV10 is usually too narrow, unless a real 4f level lies inside it."], "values": {"electron_mass_mₑ": 0.53, "electron_masses_by_direction_mₑ": {"along b": 0.47, "along a": 0.47, "normal to the ab plane": 0.72}, "electron_density_of_states_mass_mₑ": 1.3, "effective_density_of_conduction_states_at_300_K_per_cm3": 3.9e+19, "conduction_bottom_at": "zone-boundary point k = (0, 1, 0)", "distance_to_the_next_conduction_band_eV": 0.36, "hole_mass_mₑ": 0.75, "hole_masses_by_direction_mₑ": {"along b": 0.55, "along a": 0.55, "normal to the ab plane": 2.6}, "hole_density_of_states_mass_mₑ": 1.4, "effective_density_of_valence_states_at_300_K_per_cm3": 4.1e+19, "valence_top_at": "Γ", "distance_to_the_next_valence_band_eV": 0.0}, "structure": {"cell": {"a": 7.476, "b": 12.949, "c": 7.97, "beta": 108.23}, "sites": [["K", "2a", 0, 0, 0], ["K", "4g", 0, 0.3324, 0], ["Pr", "4h", 0, 0.1665, 0.5], ["Sm", "2d", 0, 0.5, 0.5], ["Se", "4i", 0.2434, 0, 0.7148], ["Se", "8j", 0.2356, 0.3359, 0.7145]], "relaxed_in": "r²SCAN+rVV10", "starting_structure": "a calculated one from the Alexandria database"}, "ground_state": {"method": "r²SCAN+rVV10", "program": "our DFT code", "energy_above_hull_meV_per_atom": 1, "magnetic_order_without_4f_moments": "none"}, "notes_on_the_results": {"notes": ["Two bands meet at the valence top, to within 5 meV."]}, "run_times": {"this_property": ["Our DFT code, r²SCAN+rVV10 single point with band energies, 6 runs (12 atoms, 3×3×3 k-mesh): from 12 s (bands at 53 k-points) to 44 s (bands at 320 k-points) on 16 vCPUs (Intel Xeon), summing to 2.3 min.", "BoltzTraP2, band interpolation and Boltzmann transport (12 atoms, 6 bands, 769 irreducible k-points): 33 s on 4 vCPUs (AMD EPYC).", "Together these used 39 vCPU-minutes."]}}